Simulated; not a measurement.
{"title": "Selective deposition: a molecule's loss from a full layer of BuPO₃H₂ [butylphosphonic acid] on bare Co(0001), by heat", "notation": "A star marks what is bound to the surface. Where an atom or a bond is called the face's, it may be the layer's.", "scope": "Only a few sorts of loss were searched, and “the by-product” is whatever leaves the layer. The molecule's going back as it came isn't among them. What a scission leaves on the metal wasn't followed further. No other isomer of what leaves was searched.", "series": [{"series": "Selective deposition: a molecule's loss from a layer of BuPO₃H₂ [butylphosphonic acid] on each surface, by heat", "what_changes": "the surface"}, {"series": "Selective deposition: a molecule's loss from a layer of each inhibitor on bare Co(0001), by heat", "what_changes": "the inhibitor"}], "method": {"slab": "The slab was cut from the bulk crystal, with 4 atomic layers. The lowest 2 are held at the bulk's places. Its pattern was then repeated in a wider cell. It carries a layer of PC₄H₁₀O₃ from BuPO₃H₂, held by O–Co bonds (BuPO₃H₂ → PC₄H₁₀O₃* + ½ H₂), with 8 in the cell, or 5.4 per nm². Learned potentials proposed that packing, and it's full by our own criterion. For each sort of loss up to three molecules were tried, from the half that the potential finds better held (or the nearest pairs, for a disulfide), and the easiest is given. A weaker one may go sooner, and the last ones later. For this record DFT relaxed all but the 56 held atoms of the slab's 256 (Co₁₁₂P₈C₃₂H₈₀O₂₄), in a periodic cell of 13.03 by 13.03 Å at 120° (1.47 nm²) that is 30 Å high.", "dft": "Plane-wave PAW DFT in our DFT code, with a cutoff of 540 eV (around which the plane waves fade out), a 2×2 mesh of k-points shifted from Γ by 0.5 and 0.5 of a step, Gaussian smearing of 0.2 eV and a dipole correction. Structures were converged on r²SCAN+rVV10's own forces, to 0.03 eV/Å unless a doubt says otherwise, by our optimiser, in which a learned potential only chooses the next point. Each energy is then a single point with a search for lower electronic states, magnetic ones included. That search keeps the slab's magnetic order.", "search_for_reactions": "The sorts of reaction were chosen by rule, from the molecule's groups and the face's sites. Each was searched with the potential PET-MAD (PET-MAD-S 1.6, learned from r²SCAN without spin), with D3(BJ) added, from many conformers at a few sites of each kind, by climbing from half-made bonds and by driving them. DFT followed the likeliest paths of the likeliest sorts, going by their tops and by how firmly their products are held. A product is its own path's, and a lower one may lie at another site. A saddle has a negative curvature in DFT, and was followed down on both sides. No barrier was searched for between the layer and a path's own start. A lower path, or another reaction altogether, may exist.", "warnings": "The optimiser's points go through the program's interface for dynamics, which can warn of a trajectory's energy whenever the search jumps to an unrelated structure. A real change of electronic state at a given structure shows against its single point, and is then listed as a doubt.", "states": "All of these are r²SCAN+rVV10's, unless a key names another method. An atom's number is its place in the cell, and a bonded neighbour is any atom within about 1.3 times the sum of the covalent radii, which at a saddle can be a mere contact. Energies count from the surface before the step, with any arriving gas far away. An imaginary wavenumber is from DFT's curvature along a direction that the optimiser's model gave, so its size is a lower limit. Atoms' moments are Hirshfeld's. The dipole is the whole cell's, and is positive where its positive end is on top. Lists of vibrations hold the other atoms still, and so can give a smaller imaginary one. Positions are those of the molecule and the atoms that hold it, with the vacuum along +z."}, "known_errors": ["This method's transition states missed our check against measurements: r²SCAN+rVV10 put 18 of 19, mostly of small molecules on silicon and metals, lower against the gas than experiments do, and was off by 0.38 eV on average (76% of their mean size, or 3.7 decades in a rate at 250 °C), and rev-vdW-DF2 by 0.30 eV (59%). A second check judged r²SCAN+rVV10's mean errors by pass marks that we fixed beforehand. Its measurements are mostly of small molecules, and its desorptions mostly of weakly bound ones, near 200 K. The 55 free-energy barriers to desorption from metals were 22% off, mostly too high, which passes, but is no better than guessing one value for all (rev-vdW-DF2 was 30% off, mostly too low, and misses). Without Au and Ag r²SCAN+rVV10's error is 32%, which would miss. The 31 on bare oxides and graphite were 18% off, which passes (rev-vdW-DF2 was 29% off, and misses). The 20 prefactors of desorption were 1.5 decades off, mostly too high, which only just passes, but is no better than guessing one value for all. The 16 free-energy barriers to a first reaction on metals were 26% off, mostly too low, which misses (rev-vdW-DF2 was 26% off, mostly too low, and misses). The 14 free-energy barriers to a layer's decomposition on metals were 51% off, mostly too high, which misses, and is no better than guessing one value for all (rev-vdW-DF2 was 50% off, and misses). The worst was four times too high, in a perfect layer that left its fragments no free site, and 3 more layers gave no value. The 10 chances that a precursor reacts at a collision were 4.2 decades off, too high in 8, which misses, and is no better than guessing one value for all (rev-vdW-DF2 was 4.0 decades off, too high in 8, and misses). About half of those references are our estimates from the dose that saturates a face, whereas the calculation is for its best site. The 12 chances that H₂ or CH₄ reacts at a collision with a metal were 1.6 decades off, too high in 12, which passes (rev-vdW-DF2 was 1.0 decades off, too high in 10, and passes). The 43 full layers' densities were 27% off, which misses. On metals the outcome was right for 42 of 43 molecules that react on heating, and 18 of 27 that leave whole, which misses. Another 5 of its slowest cases hadn't ended. No rate was checked for a precursor of Mo, Ru or Hf, on a native oxide, or for any precursor on a layer.", "Four cases with cobalt's spin, three of them on its oxide, were repeated in VASP as r²SCAN+rVV10 single points. Of their 14 energies, 12 agree within 0.03 eV (by 1% of their mean size, on average). The other two are 0.4 and 1.1 eV higher in VASP (32% and 24%), which kept another spin in the first, and probably another electronic state in the second. Two repeats on the metal didn't finish.", "Outside the rates, energies are electronic ones, extrapolated to no smearing, with no zero-point, thermal or entropy terms and no spin–orbit coupling. They hold for this slab and coverage, and the slab's size wasn't varied for this case.", "The layer is one small, perfect patch, and its neighbours' rearranging adds noise to every energy. A molecule beside a gap, a step or an earlier loss may go much sooner. One that has made further bonds to the face or to its neighbours, which this layer leaves out, may go much later.", "These are calculated steps on ideal slabs, and no forecast of whether or where a film grows, even where the methods agree. A rule that we built on such steps called 22 of 50 published cases of selective deposition rightly (44%), where always saying “no selectivity” gets 25."], "doubts": ["An acid's layer on a metal may also decompose by C–H scission, which wasn't searched, and so may go far sooner than this.", "Some of these results are doubtful; see the notes after them."], "reactions": [{"sort": "P–O scission", "equation": "C₄H₁₀O₃P* → C₄H₁₀O₂P* + O*", "reacting_bonds": {"where_the_path's_search_began": "with the P brought to a Co atom bonded to nine Co and one O, for the first molecule that was tried", "bonds_to_break": ["P225–O227"], "pairs_that_the_search_drew_together": ["P225–Co99"]}, "outcome": "One saddle was found on the path.", "values": [{"quantity": "energy of the highest saddle, from the surface before it", "eV": {"r²SCAN+rVV10": 1.66, "optB88-vdW": 1.56, "rev-vdW-DF2": 1.45, "RPBE": 1.85}}, {"quantity": "reaction energy with all the products on the surface, from the surface before it", "eV": {"r²SCAN+rVV10": 1.33, "optB88-vdW": 1.49, "rev-vdW-DF2": 1.4, "RPBE": 1.92}}], "states": [{"state": "the path's start", "is": "a minimum", "energy_eV": 0.0, "lengths_Å": {"P225–O227": 1.52, "P225–Co99": 3.13}}, {"state": "the saddle", "is": "a saddle", "energy_eV": 1.66, "lengths_Å": {"P225–O227": 1.95, "P225–Co99": 2.87}, "imaginary_wavenumber_per_cm": 244, "bonded_neighbours_Å": {"Co99": "O226 1.99, 9 Co at 2.39 to 2.54", "P225": "O226 1.56, O228 1.60, O227 1.95, C224 1.82, Co104 2.29", "O227": "Co100 1.91, Co104 1.92, Co105 1.96, P225 1.95"}, "bader_charges_e": {"Co99": 0.24, "P225": 2.72, "O227": -1.1}, "moments_muB": {"cell": 201.97, "Co99": 1.84, "P225": -0.09, "O227": 0.08}, "work_function_eV": 3.62, "dipole_e_Å": 1.25, "other_bonds_since_the_reactants": "Co100–O227, Co104–P225 and Co105–O227 formed"}, {"state": "the path's end", "is": "a minimum", "energy_eV": 1.33, "lengths_Å": {"P225–O227": 2.61, "P225–Co99": 2.84}, "bonded_neighbours_Å": {"Co99": "O226 2.03, 9 Co at 2.42 to 2.54", "P225": "O226 1.58, O228 1.60, C224 1.83, Co104 2.25", "O227": "Co105 1.82, Co100 1.84, Co104 1.92"}, "bader_charges_e": {"Co99": 0.23, "P225": 2.34, "O227": -1.02}, "moments_muB": {"cell": 202.95, "Co99": 1.86, "P225": -0.02, "O227": 0.23}, "work_function_eV": 3.6, "dipole_e_Å": 1.26, "other_bonds_since_the_reactants": "Co100–O227, Co104–P225 and Co105–O227 formed"}], "vibrations_at_its_top": {"method": "r²SCAN+rVV10, harmonic, with imaginary wavenumbers written as negative", "moving_atoms": "HCoO2P", "zero_point_energy_less_the_reactants_eV": -0.06, "wavenumbers_per_cm": [2903, 1201, 871, 833, 611, 505, 478, 362, 337, 298, 253, 217, 189, 173, -221]}, "positions_Å": {"the saddle": "Co99 3.69 4.32 12.02; Co100 4.19 6.71 11.95; Co104 6.11 5.05 12.26; Co105 6.52 7.47 11.99; C224 5.05 5.89 15.86; P225 5.24 4.86 14.37; O226 3.78 4.47 14.00; O227 5.48 6.50 13.34; O228 5.94 3.62 15.09", "the path's end": "Co99 3.69 4.30 12.03; Co100 4.15 6.68 11.95; Co104 6.09 5.06 12.37; Co105 6.57 7.51 11.91; C224 5.14 5.54 15.79; P225 5.31 4.40 14.37; O226 3.80 4.09 14.05; O227 5.52 6.71 13.17; O228 5.97 3.17 15.14"}}], "other_sorts_that_were_searched": [{"sort": "P–C scission", "equation": "C₄H₁₀O₃P* → C₄H₉* + HO₃P*", "outcome": "The potential ranked it behind those above, so DFT didn't follow it."}], "rates": {"about": "Rates are by transition-state theory, from each named method's energies on r²SCAN+rVV10's structures, with a value for each temperature. The spread is the range of the methods' logarithms. rev-vdW-DF2 and optB88-vdW are close kin, so their agreement shows little. Gases are ideal, with their translation, rigid rotation, symmetry number and spin. Calculated vibrations are r²SCAN+rVV10's harmonic ones, of the whole molecule and of the surface's light atoms that it engages. A small imaginary one counts as real, and any under 50 cm⁻¹ is raised to that. Estimated vibrations come from a rule of ours, which turns a gas's rigid motions into soft vibrations and is fitted to calculated ones, so their prefactors are only typical ones. On 919 calculated states, most of them outside that fit, it misses the free energy's thermal part by 12% on average (about 13-fold in a rate at 280 °C), and by far more with bulky ligands, so it's shifted to match a like calculated state where there is one. “At once” marks a constant over kT/h, about 10¹³ s⁻¹, where this theory fails and no spread is given. A reaction's rate is how fast an unreacted site is converted for good, if that were its only reaction. A product can fall back until its by-product leaves, or until a further step uses it up, which is assumed to take a second. Only the time that a site spends unreacted is counted, so a rate can exceed that step's. Tunnelling, other conformers and a weakly bound molecule's free gliding are left out, so the spread isn't the whole error. These are single steps on an ideal face, and not rates of growth.", "celsius": [150, 250, 350, 450], "reactions": [{"equation": "C₄H₁₀O₃P* → C₄H₁₀O₂P* + O*", "note": "By r²SCAN+rVV10 at 150 °C its product mostly falls back, so its rate rests on the assumed further step, and would be higher if that is quicker, as when its parts move apart on the metal or one of them desorbs.", "vibrations": "calculated and estimated", "over_its_transition_state": {"log10_prefactor_per_second_at_250_C": 13.3, "arrhenius_activation_energy_eV_at_250_C": {"r²SCAN+rVV10": 1.64, "rev-vdW-DF2": 1.43, "optB88-vdW": 1.53}, "log10_rate_constant_per_second": {"r²SCAN+rVV10": [-6.2, -2.5, 0.1, 1.9], "rev-vdW-DF2": [-3.7, -0.4, 1.8, 3.4], "optB88-vdW": [-4.9, -1.4, 0.9, 2.6], "spread": [2.5, 2.1, 1.7, 1.5]}}, "log10_reverse_rate_constant_per_second": {"r²SCAN+rVV10": [9.8, 10.9], "rev-vdW-DF2": [12.5, 12.7, 12.8], "optB88-vdW": [12.1, 12.5, 12.7]}, "log10_rate_of_first_reaching_its_product_per_site_per_second": {"r²SCAN+rVV10": [-6.2, -2.5, 0.1, 1.9], "rev-vdW-DF2": [-3.7, -0.4, 1.8, 3.4], "optB88-vdW": [-4.9, -1.4, 0.9, 2.6], "spread": [2.5, 2.1, 1.7, 1.5]}, "log10_rate_per_site_per_second": {"rev-vdW-DF2": [-16.0, -13.0, -10.9, -9.4], "optB88-vdW": [-17.0, -13.8, -11.6, -10.0]}}]}, "notes_on_the_results": {"doubts": ["In C₄H₁₀O₃P* → C₄H₁₀O₂P* + O* nothing was followed to the gas. Its products lie where the path ended, which may be far above their lowest places. So the molecule may decompose nearly as fast as it crosses that top."]}, "run_times": ["r²SCAN+rVV10 relaxation in our DFT code, with the learned potential PET-MAD choosing the steps, 2 runs (256 atoms): 981 to 987 s each on 32 vCPUs (Intel Xeon).", "r²SCAN+rVV10 single point in our DFT code, with a search for lower electronic states, 5 runs (256 atoms): 717 to 1,988 s each on 32 vCPUs (Intel Xeon).", "search for the step's paths with the learned potential PET-MAD and D3(BJ), 2 runs (256 atoms): 5,820 to 9,228 s each on 32 vCPUs (AMD EPYC).", "r²SCAN+rVV10 search for saddles and their ends in our DFT code, with the learned potential PET-MAD choosing the steps (256 atoms): 11,332 s on 32 vCPUs (Intel Xeon).", "rev-vdW-DF2 single point in our DFT code, with a search for lower electronic states (256 atoms): 580 s on 32 vCPUs (AMD EPYC).", "optB88-vdW single point in our DFT code, with a search for lower electronic states (256 atoms): 361 s on 32 vCPUs (AMD EPYC).", "RPBE single point in our DFT code, with a search for lower electronic states (256 atoms): 874 s on 32 vCPUs (Intel Xeon).", "rev-vdW-DF2 single points on 2 structures in our DFT code, with a search for lower electronic states (256 atoms): 573 s on 32 vCPUs (AMD EPYC).", "optB88-vdW single points on 2 structures in our DFT code, with a search for lower electronic states (256 atoms): 730 s on 32 vCPUs (AMD EPYC).", "RPBE single points on 2 structures in our DFT code, with a search for lower electronic states (256 atoms): 1,192 s on 32 vCPUs (AMD EPYC).", "r²SCAN+rVV10 force constants by finite differences in our DFT code, 2 runs (256 atoms): 4,630 to 6,266 s each on 32 vCPUs (Intel Xeon)."]}